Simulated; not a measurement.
{"film": "amorphous In–Ga–Zn oxide (In:Ga:Zn = 2:2:1)", "defect": "one added F", "series": "Added F atoms in amorphous In–Ga–Zn oxide (In:Ga:Zn = 2:2:1), from site to site", "method": "Plane-wave PAW DFT in our DFT code, at the one k-point (¼, ¼, ¼) and at the film's own fixed lattice. r²SCAN found the structures, with the middle of a smooth cutoff at 330 eV in the searches and then at 540 eV. HSE06, DD-PBE0 and HISS are single points at those structures, at 510 eV. DD-PBE0 has 1/ε∞ = 0.278 of exact exchange, by the film's calculated ε∞, and HISS is a double range-separated hybrid. An even number of electrons was relaxed without spin, and then tested for a lower magnetic state in r²SCAN, but not in the hybrids. \"HSE06, relaxed\" is no single point, but has each structure converged again in HSE06. At each charge DFT relaxed starting structures about the site. Where a first round of those gave a form of the wanted sort, with an even number of electrons, a learned potential proposed more. The lowest form of that sort was taken, which needn't be the lowest in the cell. Where hops were searched, it then settled, step by step, into any lower minimum that it reaches with its charge kept, either over less than 0.2 eV or, if that minimum is no hop away, by a way no higher than its lowest hop. The film wasn't annealed about it. Only the ion F⁻ was searched, between the film's atoms or in the place of an O that it pushes out. The first starts lay within about 3.5 Å of the chosen O, and were followed wherever they relaxed to. A formation energy has the Fermi level at the same method's conduction edge, counts F from ½F₂ at rest, and has Kumagai and Oba's correction for a charge's images. The edges are from a 2×2×2 mesh through Γ. Electrons that spread over more than a quarter of the atoms are the band's, and give no value. Atoms' charges and spins, lengths and harmonic wavenumbers are r²SCAN's, the last with all but the defect's own atoms held. A free energy adds the ideal gases, those atoms' modes and an O₂'s spin states, less the chosen O's three modes for each O of the film that those atoms include or replace, and no other change in the film's vibrations or edges. To see whether the glass itself had relaxed, each of r²SCAN's forms was undone and relaxed, which can miss a gain. A form one hop away wasn't, and may include one. It's the end of a hop that was recorded, and others may end lower. In, Ga and Zn count as bonded to O, F or N within 2.65, 2.35 and 2.5 Å, and to Cl within 0.35 more. Two anions are bonded within 2.1 Å, or 2.3 with Cl. A metal's count of O leaves out an added O₂. Its bond to O is broken or made if it passes that length by 0.15 Å on both sides. Coordinates are in Å from the middle of the defect's anions, or from the O that has most of a lone hole, as are a form's distances to the chosen site and to other forms. The film's change leaves out any atom that is added or taken out, with its bonds.", "film's_making": "The film is modelled by 8 cubic, periodic and stoichiometric cells of 168 atoms, with no surface and no hydrogen of their own. A learned potential cooled each from a melt, at 10 K/ps from 1,900 to 700 K, at no pressure. r²SCAN relaxed the cells to zero pressure, though a cube keeps a shear stress of about 1 GPa, and aged them: it put a vacancy (neutral, and +2) or a proton at each O, or a hydride beside each metal atom, relaxed, undid that and relaxed again, and kept any form that was over 0.04 eV lower with no O–O or metal–metal bond. A wider search can still find lower ones. A sputtered or ALD film isn't made so, and its structure may differ.", "known_errors": "At 30 sites of ten such defects in three compositions, r²SCAN's search was repeated with up to twice the starts and other random shakes. Of their 55 forms, 51 kept their energy within 0.05 eV. The other four differed by 0.3 to 0.5 eV (20 to 35% of r²SCAN's mean gap), two each way, so a search can miss a lower form. In cells four times as large, relaxed again in r²SCAN at the lower cutoff and with no new search, 55 formation energies moved by 0.13 eV, and 39 levels by 0.12 (root mean squares; both about 9% of that gap). Those of charged added O, of two holes and of two trapped electrons moved by up to 0.5. At the same structures, 16 r²SCAN levels differed in VASP by 0.04 eV, and 47 formation energies by 0.08 (root mean squares; 3 and 6% of that gap).", "lab_check": "No energy or level of this defect in an amorphous film was compared with a measurement, so those and their trends with composition are unchecked. In crystals, the enthalpies of making ZnF₂ and GaF₃ from their metals' oxides and F₂, with O₂ given off, were compared with measured ones, at 298 K and with r²SCAN's harmonic modes. HSE06's were 2.5% off (0.05 eV for each F; a root mean square), within our bar of 0.2 eV, r²SCAN's and DD-PBE0's 3%, and HISS's 6%. HSE06's gap of amorphous InGaZnO₄ is 21% under measured ones, and DD-PBE0's and HISS's are 8 to 9% over.", "cell": {"atoms": "In28 Ga28 Zn14 O98", "side_Å": 12.84, "film's_density_g/cm³": 5.88}, "site": "cell 3, site 73, an O that was chosen at random, apart from its cell's others", "cell's_gap_eV": {"r²SCAN": 1.36, "HSE06": 2.49, "DD-PBE0": 3.46, "HISS": 3.41, "HSE06, relaxed": 2.51}, "calculated_static_permittivity_in_the_correction": 12.5, "charges": [{"charge": "−1", "starting_structures": "54", "it_is": "a fluoride ion", "its_anions": [{"atom": "F", "its_metals_(and_how_many_O_each_has)": "Ga at 1.96 Å (4 O), Ga at 2.15 Å (4 O)", "Bader_charge_e": -0.81}], "from_the_chosen_site_Å": 5.74, "film's_change": {"furthest_move": "O by 0.94 Å", "move_over_0.5_Å": "1 O and 1 Zn", "bonds_broken": "1 Zn–O", "bonds_made": "1 Zn–O"}, "atoms_within_3.5_Å_xyz": "F 0.00 0.00 0.00; Ga 1.72 0.15 -0.93; Ga 0.41 1.60 1.37; O 2.10 1.15 0.63; O 0.96 -1.49 -1.75; O -0.80 0.66 2.44; Zn -2.05 -0.54 1.63; O -1.73 -2.08 0.39; In 0.14 -2.79 -0.21; O -0.49 2.83 0.36; O -1.35 0.81 -2.60; Zn -0.60 -0.87 -2.93; O -3.00 0.83 0.25; O 1.71 1.41 -2.28; Ga -2.76 1.16 -1.55", "its_own_atoms'_wavenumbers_cm⁻¹": [384, 320, 141], "formation_energy_eV": {"r²SCAN": -2.8, "HSE06": -2.76, "DD-PBE0": -3.22, "HISS": -3.41, "HSE06, relaxed": -2.8}, "of_which_the_images'_correction_in_r²SCAN_eV": 0.1, "to_add_for_a_free_energy_eV": {"against": "1 bar of F₂", "100 °C": 0.32}}], "note_on_the_runs": "A run of rough relaxations has up to four, with the time of all and the steps of the longest.", "run_times": ["rough r²SCAN relaxations of a search, in our DFT code, 16 runs (168 to 169 atoms): 116 to 995 s each on 4 vCPUs (AMD EPYC, Intel Xeon).", "relaxations with a learned potential, and not DFT (169 atoms): 7 s on one shared H100.", "r²SCAN relaxation and single point, in our DFT code, 2 runs (168 to 169 atoms): 226 to 349 s each on 8 vCPUs (AMD EPYC, Intel Xeon).", "single points in HSE06, DD-PBE0, HISS, with the search for lower states, in our DFT code (169 atoms): 51 s on one H100.", "HSE06 relaxation and single point, in our DFT code (169 atoms): 26 s on one H100.", "r²SCAN force constants by finite differences, in our DFT code, 2 runs (168 to 169 atoms): 257 to 281 s each on 8 vCPUs (AMD EPYC, Intel Xeon).", "the molecule F₂ in each method, with its modes, in our DFT code (2 atoms): 147 s on 8 vCPUs (AMD EPYC).", "rough r²SCAN relaxations of a search, in our DFT code (168 atoms): 45 s on 8 vCPUs (AMD EPYC).", "single points in HSE06, DD-PBE0, HISS, with the search for lower states, in our DFT code (168 atoms): 45 s on one H200.", "HSE06 relaxation and single point, in our DFT code (168 atoms): 24 s on one H200.", "single points in r²SCAN, HSE06, DD-PBE0, HISS, with the search for lower states, in our DFT code (168 atoms): 126 s on one H200.", "single points in HSE06, with the search for lower states, in our DFT code (168 atoms): 35 s on one H200."]}